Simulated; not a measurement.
{"step": "CH2C(O)CHC(CH2)O* → CH2C(O)CHC(CH)O* + H*", "covered_by": "I*, 3 in the cell, or 3.0 a nm²", "face": "Rh(111)", "about": "Part of a network of reactions for the thermal atomic layer deposition of Rh on itself. The slab was cut from the crystal at rev-vdW-DF2's lattice (a = 3.811 Å), and is 6.6 Å thick, with its lowest 50% of atoms held. In rev-vdW-DF2's tests of this slab with Cl, CO and an adatom, a finer k-mesh than the energies' moved an energy of adsorption by up to 0.01 eV (0.6%), a wider cell (where the site was the same) by 0.04 eV (2.1%), and more held layers by 0.06 eV (3.0%), where the percentages are of those energies' mean size. The clean slab has no moment in rev-vdW-DF2, but r²SCAN+rVV10 has a magnetic state that is 3 meV an atom lower, which isn't used.", "method": "Plane-wave PAW DFT in our DFT code. rev-vdW-DF2 made the structures and vibrations, from starts that learned potentials proposed, and r²SCAN+rVV10, optB88-vdW and RPBE are single points on those structures. optB88-vdW is close kin to rev-vdW-DF2, so their agreement shows little. RPBE has no dispersion, so it binds large fragments too weakly, to the slab and to each other. A star marks what is adsorbed. Energies are electronic, with no zero-point energy unless they say so. PET-MAD ran with D3 dispersion. The slab is Rh64, with its lowest 32 atoms held, in a cell of 1.01 nm² by 22.5 Å, with a dipole correction. Its k-mesh is 2×2 shifted for structures and 3×3 shifted for energies, which are extrapolated from a Gaussian smearing of 0.2 eV. Each energy had a search for lower electronic states. rev-vdW-DF2's also tested for a magnet, and the other methods have spin only where it found one. In a bond or a structure the slab's atoms are marked (s) and the layer's (l), and z is from the slab's highest atom under the layer alone. Atoms count as bonded within 1.22 times the sum of their covalent radii plus 0.1 Å, and hollows of different stacking aren't told apart. Wavenumbers are with the slab held still, so by the reduced mass the stretch of a bond to one of its atoms is too low, by up to about half where that atom is much the lighter. The layer is held still too, so the stretch of a heavy atom's bond to one of its light atoms can be several times too low. The layer's copies are spectators, and whatever the equation names is added to them. Every structure has that same count, which stay whole on the slab but are arranged anew, and its energy is taken against the layer alone, as its own search arranged it, which needn't be the lowest way. What is added can squeeze the spectators into the rest of a small cell, which can cost more than on a wide face at this coverage. Only a metal atom that is added, bare or in a complex, may bond to spectators, and not if one of its ligands is their like. Any other bond to one counts as another species, and so as another step. Whether such a layer would form, or last at a process's temperature, isn't tested here. Each reactant and product is at its lowest found, in a cell of its own with the whole layer.", "the_layer_alone_in_rev-vdW-DF2": {"copies_by_their_bonds": {"I to 3 Rh": 3}}, "search": "The learned potential PET-MAD began 18 scans and 40 guesses with the bonds half made, tried tops in 64 further arrangements of the spectators, and refined the lowest. DFT tried 3 of its lowest paths, and a lower one may exist. Moves between sites, of the spectators too, are taken to be faster than the step.", "known_errors": ["Against 15 barriers of small molecules on Ru, Rh, Ir and NiAl, derived from measurements (three are those of functionals that match molecular beams, one of them RPBE), the mean absolute error was 0.41 eV (46% of the mean size) in rev-vdW-DF2, 0.50 (55%) in r²SCAN+rVV10, 0.35 (39%) in optB88-vdW and 0.16 (18%) in RPBE. On average rev-vdW-DF2 put the 7 from the gas 0.56 eV (77%) too low, the 5 splittings on the surface 0.29 eV (31%) too low and the 3 recombinations 0.28 eV (22%) too high. In rev-vdW-DF2, 29 differences between them of over 0.2 eV (0.87 on average) were 58% off, and 86% had the right sign. So rev-vdW-DF2 missed our pass mark (0.2 eV and 25%, with differences under 50% off and 85% right in sign). RPBE met it. Trends between faces are barely tested. No measured case had a halogen, a precursor or a large ligand, or was on Mo or a silicide.", "That check is of clean faces. Among spectators only two values were checked, water's binding among O on Ru and CO's barrier to burning among O on Rh (with 0.44 of a layer, against the measured 0.5), and the mean absolute error was 0.18 eV (20% of the mean size) in rev-vdW-DF2, 0.33 (37%) in r²SCAN+rVV10, 0.18 (21%) in optB88-vdW and 0.27 (30%) in RPBE. These are too few for a pass.", "A lower arrangement may exist. A fragment that is no step's reactant has seldom had such a start.", "Of 161 random states and tops on covered faces, a search twice as long from another seed found one lower by over 0.1 eV for 29 (18%), by 1.12 eV at most, and only a higher one for 25. It found one for 1 of the 2 that had none.", "In 14 random cases with no spin in the narrower cells, VASP's r²SCAN+rVV10 gave the saddles' heights over their two ends within 0.008 eV of this program's on average (1.0% of their mean size), and 0.04 eV at worst."], "outcome": "The top is a saddle that was converged on DFT's forces, with a negative curvature along its mode. DFT relaxations from its two sides gave the structures before and after it. Those could stop at 0.05 eV/Å, so either may be a shelf and no true minimum.", "top_above_the_reactants_eV": {"covered": {"rev-vdW-DF2": 1.05, "r²SCAN+rVV10": 1.19, "optB88-vdW": 1.12, "RPBE": 0.87, "range": "0.32 eV, 30% of their mean size (0.14 eV without RPBE)"}, "clean": {"rev-vdW-DF2": 1.13, "r²SCAN+rVV10": 1.24, "optB88-vdW": 1.2, "RPBE": 0.99}}, "top_above_the_products_eV": {"covered": {"rev-vdW-DF2": 0.64, "r²SCAN+rVV10": 0.69, "optB88-vdW": 0.65, "RPBE": 0.7, "range": "0.06 eV, 9% of their mean size (0.05 eV without RPBE)"}, "clean": {"rev-vdW-DF2": 0.58, "r²SCAN+rVV10": 0.61, "optB88-vdW": 0.58, "RPBE": 0.61}}, "reaction_energy_eV": {"covered": {"rev-vdW-DF2": 0.41, "r²SCAN+rVV10": 0.5, "optB88-vdW": 0.47, "RPBE": 0.17, "range": "0.33 eV, 85% of their mean size (0.09 eV without RPBE)", "signs": "agree"}, "clean": {"rev-vdW-DF2": 0.54, "r²SCAN+rVV10": 0.63, "optB88-vdW": 0.62, "RPBE": 0.38}}, "rise_of_the_top_from_the_clean_face_eV": {"rev-vdW-DF2": 0.21, "r²SCAN+rVV10": 0.25, "optB88-vdW": 0.17, "RPBE": 0.51, "range": "0.34 eV, 119% of their mean size (0.08 eV without RPBE)", "signs": "agree"}, "rates": {"about": "By transition-state theory, at kT/h over the highest in free energy of the top and the two sides, with no tunnelling, diffusion or count of equivalent paths. Where two fragments meet, a constant is per site, and is to be multiplied by both coverages. The adsorbate's atoms vibrate harmonically on a rigid slab, with imaginary modes and those under 50 cm⁻¹ raised to that, which understates the entropy of what is loosely bound. They leave out the layer's own vibrations and the entropy of its arrangements.", "°C": [200, 300, 400], "forward": {"rev-vdW-DF2_zero_point_change_to_the_top_eV": -0.16, "rev-vdW-DF2_prefactor_over_the_top_at_300_°C_per_s": "3.0e+13", "log10_rate_constant_per_s": {"rev-vdW-DF2": [3.8, 5.6, 6.8], "r²SCAN+rVV10": [2.4, 4.4, 5.8], "optB88-vdW": [3.1, 5.0, 6.3], "RPBE": [5.7, 7.2, 8.2], "range": [3.3, 2.8, 2.4], "range_without_RPBE": [1.4, 1.2, 1.0]}}, "backward": {"rev-vdW-DF2_zero_point_change_to_the_top_eV": 0.01, "rev-vdW-DF2_prefactor_over_the_top_at_300_°C_per_s": "7.7e+12", "log10_rate_constant_per_s": {"rev-vdW-DF2": [5.9, 7.2, 8.1], "r²SCAN+rVV10": [5.5, 6.8, 7.7], "optB88-vdW": [5.9, 7.2, 8.0], "RPBE": [5.3, 6.7, 7.7], "range": [0.6, 0.5, 0.4], "range_without_RPBE": [0.4, 0.4, 0.4]}}}, "in_rev-vdW-DF2": {"apart": {"CH2C(O)CHC(CH2)O*": "C to 1 Rh (×4); O to 1 Rh (×2)", "CH2C(O)CHC(CH)O*": "C to 2 Rh; C to 1 Rh (×2); O to 1 Rh", "H*": "H to 3 Rh"}, "along_the_path": {"before": {"eV_against_the_top_on_the_structures_mesh": -0.32, "parting_C9–H10_Å": 1.15, "bonded": "C to 1 Rh (×2); O to 1 Rh; C to 2 Rh; H to 1 Rh"}, "top": {"eV_against_the_top_on_the_structures_mesh": 0.0, "parting_C9–H10_Å": 1.62, "bonded": "C to 1 Rh (×2); O to 1 Rh; C to 2 Rh; H to 1 Rh"}, "after": {"eV_against_the_top_on_the_structures_mesh": -0.48, "parting_C9–H10_Å": 2.82, "bonded": "C to 1 Rh (×2); O to 1 Rh; C to 2 Rh; H to 3 Rh"}}, "at_the_top": {"bonds_to_the_slab_Å": {"C1–Rh(s)": [2.14], "O5–Rh(s)": [2.06], "C6–Rh(s)": [2.11], "C9–Rh(s)": [2.09, 2.11], "H10–Rh(s)": [1.6]}, "own_bonds_Å": {"C1–C4": 1.44, "C4–O5": 1.32, "C4–C6": 1.47, "C6–C8": 1.5, "C8–C9": 1.49, "C8–O12": 1.23}, "bader_charge_e": -0.79, "bader_charges_e": {"C1": -0.11, "C4": 0.66, "O5": -1.04, "C6": -0.12, "C8": 0.94, "C9": -0.25, "O12": -1.08}, "work_function_eV": {"the_layer_alone": 4.59, "with_it": 5.08}, "wavenumbers_cm-1": "757i 77 105 133 201 283 306 328 352 380 406 457 490 553 613 642 686 725 817 887 910 925 937 985 1146 1198 1208 1267 1311 1414 1584 1933 2990 3009 3015 3096", "to_the_nearest_spectators_Å": ["H11–I(l) 2.96", "O5–I(l) 3.38", "O12–I(l) 3.49"], "structure_Å": "C1 0.00 0.00 2.20; H2 0.90 0.46 2.62; H3 -0.93 0.44 2.56; C4 -0.03 -1.44 2.11; O5 -1.19 -2.05 2.05; C6 1.16 -2.31 2.10; H7 0.90 -3.30 2.49; C8 2.52 -1.90 2.58; C9 3.40 -1.06 1.72; H10 2.79 0.44 1.66; H11 4.26 -0.72 2.31; O12 2.97 -2.38 3.63; Rh(s) -0.02 0.08 0.07; Rh(s) -1.40 -2.26 0.01; Rh(s) 1.29 -2.30 0.00; Rh(s) 4.00 -2.23 0.07; Rh(s) 2.69 0.06 0.11; I(l) 6.78 0.82 2.18; I(l) -1.48 -5.42 2.14; I(l) 4.06 -5.34 2.14"}}, "run_times": ["a search for a fragment's layers with the learned potential PET-MAD (74 atoms): 710 s on 16 vCPUs (AMD EPYC).", "anneals by molecular dynamics, and relaxations with a learned potential, and not DFT (67 atoms): 91 s on one shared H100.", "relaxations with a learned potential, and not DFT (67 atoms): 1 s on one shared H100.", "rev-vdW-DF2 relaxation of a slab in our DFT code, 4 runs (67 atoms): 32 to 67 s each on 16 vCPUs (AMD EPYC, Intel Xeon).", "rev-vdW-DF2 single point on a slab in our DFT code, with a search for lower electronic states, 3 runs (67 to 79 atoms): 73 to 593 s each on 16 vCPUs (AMD EPYC, Intel Xeon).", "a search for a fragment's poses with the learned potential PET-MAD (76 atoms): 205 s on 16 vCPUs (AMD EPYC).", "a search for a step's saddles with the learned potential PET-MAD, 2 runs (76 to 79 atoms): 1,261 to 1,432 s each on 16 vCPUs (AMD EPYC).", "a search for a fragment's poses among spectators with the learned potential PET-MAD (79 atoms): 353 s on 16 vCPUs (AMD EPYC).", "rev-vdW-DF2 search for a saddle and its ends in our DFT code, with the learned potential PET-MAD choosing the steps (79 atoms): 563 s on 16 vCPUs (AMD EPYC).", "r²SCAN+rVV10 single point on a slab in our DFT code, with a search for lower electronic states, 2 runs (67 to 79 atoms): 119 to 277 s each on 16 vCPUs (AMD EPYC).", "optB88-vdW single point on a slab in our DFT code, with a search for lower electronic states, 2 runs (67 to 79 atoms): 34 to 77 s each on 16 vCPUs (AMD EPYC).", "RPBE single point on a slab in our DFT code, with a search for lower electronic states, 2 runs (67 to 79 atoms): 30 to 36 s each on 16 vCPUs (AMD EPYC).", "rev-vdW-DF2 force constants of an adsorbate by finite differences in our DFT code, 2 runs (79 atoms): 871 to 1,343 s each on 16 vCPUs (Intel Xeon)."]}